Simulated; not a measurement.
{"formula": "Sr5As3H", "space_group": "P6_3/mcm", "property": "surface energy and band edges", "of": {"face": "(0 0 0 1)", "termination": "half a plane of Sr2H, with Sr3As3 at 1.76 Å beneath it as cut"}, "method": {"name": "r²SCAN+rVV10 on a slab, with HSE06 for the band edges that are marked so", "program": "dft", "known_error": "In our tests on ten faces, ionisation energies were on average 0.4 eV off in HSE06 and 0.8 in r²SCAN, and up to 1.1 and 1.7 too low (MgO), and seven faces' affinities 0.3 and 0.4 eV off on average, and up to 0.9 and 1.2; the surface energy is untested."}, "notes": ["The cut leaves half of one plane on each side, and a face that ends in a whole plane can have very different values.", "The slab is bare and stoichiometric. A learned potential (PET-OMat) chose its cut and starting positions, from which r²SCAN+rVV10 relaxed it, with its middle held. A reconstruction may have been missed."], "caution": "The crystal's structure or ground state is in some doubt; see the notes after the results.", "structure": {"cell": {"a": 8.932, "c": 7.053}, "sites": [["Sr", "4d", "1/3", "2/3", 0], ["Sr", "6g", 0.249, 0, 0.25], ["As", "6g", 0.6083, 0, 0.25], ["H", "2b", 0, 0, 0]], "relaxed_in": "r²SCAN+rVV10", "starting_structure": "a measured one from the Crystallography Open Database", "slab": {"atoms": 108, "thickness_A": 21.2, "surface_cell": {"a": 8.93, "b": 15.47, "gamma": 90.0}}}, "values": {"surface_energy_J_per_m2": 0.69, "ionisation_energy_eV": 2.32, "electron_affinity_eV": 1.29, "ionisation_energy_hse06_eV": 2.35, "electron_affinity_hse06_eV": 1.11, "gap_at_face_eV": 1.03, "tensile_surface_stress_averaged_over_directions_N_per_m": -0.1, "outer_atoms_move_out_from_slab_middle_A": {"Sr": -0.11, "H": -0.89}}, "ground_state": {"method": "r²SCAN+rVV10", "program": "dft", "energy_above_hull_meV_per_atom": 0, "magnetic_order": "none"}, "notes_on_the_results": {"notes": ["The cut breaks 8.7 Sr–As (3.27 Å) and 4.3 Sr–H (2.84 Å) bonds per nm², besides 8.7 Sr–As (3.75 Å) contacts, for the two new faces together.", "The remaining notes are on the crystal's structure and ground state.", "At its size, the gap in r²SCAN+rVV10 is typically 20 to 40% too narrow, by our tests, and can be under half the real one."]}, "run_times": {"this_property": ["The learned potential PET-OMat, first guess at the structure, which DFT may not use (18 atoms): 9 s on 4 vCPUs (AMD EPYC).", "The learned potential PET-OMat, screening and relaxations of candidate slabs, 3 runs (at most 128 atoms): from 1.7 min (1 face) to 7.5 min (12 faces) on 16 vCPUs (AMD EPYC), summing to 11 min.", "r²SCAN+rVV10 relaxation in a fixed cell, 6 runs (cell with vacuum): from 29 s (36 atoms, 6 k-points, 5 steps) to 2.0 min (108 atoms, 4 k-points, 5 steps) on 16 vCPUs (AMD EPYC), summing to 8.0 min.", "r²SCAN+rVV10 single point, 16 runs: from 15 s (72 atoms, 2 k-points, cell with vacuum) to 3.7 min (54 atoms, 35 k-points, cell with vacuum) on 16 vCPUs (AMD EPYC), summing to 18 min.", "r²SCAN+rVV10 single point, 2 runs (18 atoms): 18 s (30 k-points) and 42 s (80 k-points) on 4 vCPUs.", "r²SCAN+rVV10 single point with band energies, 3 runs (cell with vacuum): from 2.4 min (54 atoms, 16 k-points, bands at 20 k-points) to 5.0 min (108 atoms, 6 k-points, bands at 14 k-points) on 16 vCPUs (AMD EPYC), summing to 12 min.", "r²SCAN+rVV10 single point with band energies, 2 runs (18 atoms, bands at 1 k-point): 8 s (3×3×3 k-mesh) and 12 s (36 k-points) on 4 vCPUs.", "HSE06 single point with band energies (18 atoms, 36 k-points, bands at 1 k-point): 31 s on 16 vCPUs (AMD EPYC).", "HSE06 single point, 3 runs (cell with vacuum): from 82 s (36 atoms, 6 k-points) to 4.7 min (72 atoms, 2 k-points) on 16 vCPUs (AMD EPYC), summing to 8.3 min.", "Together these used 15 vCPU-hours.", "These runs were for 5 cuts of its faces together."]}}